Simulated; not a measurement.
{"formula": "BAs", "space_group": "F-43m", "property": "a dopant's or impurity's charge states, levels and formation energy", "of": {"defect": "V on B's site"}, "series": ["Guests on B's site in BAs (F-43m)", "V on B's site in different crystals"], "results": {"r²SCAN": {"method": {"name": "r²SCAN supercell at one k-point, searched from several starting structures in PBEsol, with more supplied afterwards, corrected for its size, and set against HSE06's band edges, with the energies of the states that are stable or nearly so from a larger supercell of 128 atoms at four k-points", "program": "VASP 6.6.1 for the supercells and the alignment of the band edges, and our DFT code for the host's permittivities, gap in HSE06 and competing phases, with our own scripts for the search, the relaxations and the size correction", "known_error": "As it's run here, against 45 measured levels of 3d metals on a site (19 in Si or Ge), this method was 0.21 eV off on average, or 17% of the gap (101% at worst), and mostly too high, where guessing mid-gap is 24% off. Any that it didn't find in the gap (8) count as at its edge. That missed our pass mark, since it often mistook the change from one guest to another. As it's run here, 30 levels of 3d metals were 0.19 eV from measured ones on average, or 22% of their mean depth, and mostly too high. Any that it didn't find in the gap (1) count as at its edge. The tests of the method as it's run here weren't blind: the calculation, and our rules for which values count, were refined after results on those cases had been seen, though nothing was fitted to them. With earlier builds and no larger supercell, a blind test passed our mark on 28 levels of Ti to Cu, nearly all in tetrahedral semiconductors, whose depths were 0.18 eV from measured ones on average (21% of the mean depth), though both in gaps of over 3.5 eV were 0.8 eV too high. Formation energies were checked only for 8 interstitial 3d metals in Si, and were 0.43 eV (16%) from measured ones on average, and mostly too low.", "formation_energies": "They are VASP's, all lowered by 0.08 eV, which is our DFT code's difference from it on single points at a charge of 0, each with its own elements. That is because VASP's PAW files here are lighter."}, "values": {"host_band_gap_in_HSE06_eV": 1.83, "stable_charges": [0, -1], "transition_levels": [{"charges": "0/-1", "above_valence_band_eV": 1.56, "below_conduction_band_eV": 0.26}], "formation_energy_with_fermi_level_at_valence_band_top_eV": {"+2": 4.31, "+1": 4.17, "0": 4.08, "-1": 5.64, "-2": 7.92}, "formation_energy_with_fermi_level_in_mid_gap_eV": 4.08, "growth_for_these_energies": {"favours_the_defect": "most", "chemical_potentials_from_elements_at_0_K_eV": {"V": -1.84, "B": -0.24}, "in_equilibrium_with": ["the phases into which the crystal would decompose, in its place", "elemental As", "solid B₆As from the Materials Project", "solid VB₂ from the Materials Project"]}, "unpaired_electrons": {"0": 2, "-1": 3}, "capture_of_a_carrier": {"check_of_the_relaxation_energy": {"method": "r²SCAN in VASP, on its own structures, corrected for each cell's size", "in_the_first_supercell_at_one_k_point_eV": 0.41, "in_128_atoms_with_four_k_points_eV": 0.63}, "doubt": "In r²SCAN a larger supercell with four k-points makes the relaxation energy 54% higher. Neither cell's value is known to be right. This capture's own is the first cell's, so it and the distance, Huang–Rhys factor, barrier and emission that go with it can't be trusted. The zero-phonon line doesn't depend on it.", "charge_before": -1, "captures": "hole", "zero_phonon_line_eV": 1.57, "relaxation_energy_eV": 0.41, "mean_phonon_energy_meV": null, "huang_rhys_factor": null, "classical_barrier_to_nonradiative_capture_eV": null, "emission_peak_if_radiative_eV": null, "emission_width_at_300_K_eV": null}, "further_charges_may_be_stable": true}, "bader_charges": {"method": "Bader's partition of r²SCAN's density in our DFT code, on VASP's structures and spins, in units of e. They are usually much smaller than formal charges.", "by_the_cell's_charge": {"0": {"guest": 1.08, "atom_that_it_replaces": 0.21, "nearest_neighbours": [{"element": "As", "count": 4, "mean_charge": -0.48, "in_the_perfect_crystal": -0.21}]}, "−1": {"guest": 1.04, "atom_that_it_replaces": 0.21, "nearest_neighbours": [{"element": "B", "count": 3, "mean_charge": -0.05, "in_the_perfect_crystal": 0.21}, {"element": "As", "count": 6, "mean_charge": -0.32, "in_the_perfect_crystal": -0.21}]}}}, "second_code": {"method": "Our DFT code repeated the stable states in r²SCAN as single points on VASP's structures and spins, with its own PAW files and its own energies of the elements. It then searched each for a lower electronic state, with the spin free and the atoms held. The structures, the band edges, any change in a larger supercell and any hydrogen-like estimate are taken from the first calculation, so those aren't checked.", "levels_above_valence_band": {"(0/−1)": {"VASP_eV": 1.56, "dft_eV": 1.54, "difference_as_percent_of_the_gap": -1.3}}, "formation_energy_from_the_elements_in_mid_gap": {"VASP_eV": 2.56, "dft_eV": 2.48, "difference_as_percent": -3.0}, "search_by_charge": {"0": "It found no state more than 0.05 eV lower.", "−1": "It found no state more than 0.05 eV lower."}}}, "HSE06": {"method": {"name": "HSE06 supercell at one k-point, with the atoms relaxed from where r²SCAN left them after a search in PBEsol, and from the structures that were supplied afterwards, and corrected for its size, with r²SCAN's changes of energy in a larger supercell of 128 atoms at four k-points", "program": "Our DFT code, after the semilocal runs in VASP 6.6.1, with our own scripts for the search, the relaxations and the size correction", "known_error": "As it's run here, against 45 measured levels of 3d metals on a site (19 in Si or Ge), this method was 0.18 eV off on average, or 16% of the gap (101% at worst), where guessing mid-gap is 24% off. Any that it didn't find in the gap (7) count as at its edge. That missed our pass mark, since it often mistook the change from one guest to another. As it's run here, 30 levels of 3d metals were 0.18 eV from measured ones on average, or 21% of their mean depth. Any that it didn't find in the gap (5) count as at its edge. The tests of the method as it's run here weren't blind: the calculation, and our rules for which values count, were refined after results on those cases had been seen, though nothing was fitted to them."}, "values": {"host_band_gap_eV": 1.83, "stable_charges": [0, -1], "transition_levels": [{"charges": "0/-1", "above_valence_band_eV": 1.53, "below_conduction_band_eV": 0.3}], "capture_of_a_carrier": {"check_of_the_relaxation_energy": {"method": "r²SCAN in VASP, on its own structures, corrected for each cell's size", "in_the_first_supercell_at_one_k_point_eV": 0.41, "in_128_atoms_with_four_k_points_eV": 0.63}, "doubt": "In r²SCAN a larger supercell with four k-points makes the relaxation energy 54% higher. Neither cell's value is known to be right. This capture's own is the first cell's, so it and the distance, Huang–Rhys factor, barrier and emission that go with it can't be trusted. The zero-phonon line doesn't depend on it.", "charge_before": -1, "captures": "hole", "zero_phonon_line_eV": 1.53, "relaxation_energy_eV": 0.5, "mean_phonon_energy_meV": null, "huang_rhys_factor": null, "classical_barrier_to_nonradiative_capture_eV": null, "emission_peak_if_radiative_eV": null, "emission_width_at_300_K_eV": null}}}, "DD-RSH-CAM": {"method": {"name": "DD-RSH-CAM supercell at one k-point, with the atoms relaxed from where r²SCAN left them after a search in PBEsol, and from the structures that were supplied afterwards, and corrected for its size, with r²SCAN's changes of energy in a larger supercell of 128 atoms at four k-points", "program": "Our DFT code, after the semilocal runs in VASP 6.6.1, with our own scripts for the search, the relaxations and the size correction", "known_error": "As it's run here, against 42 measured levels of 3d metals on a site (19 in Si or Ge), this method was 0.23 eV off on average, or 19% of the gap (89% at worst), where guessing mid-gap is 24% off. Any that it didn't find in the gap (7) count as at its edge. That missed our pass mark, since it often mistook the change from one guest to another. It gave no value for 3 more. As it's run here, 27 levels of 3d metals were 0.44 eV from measured ones on average, or 51% of their mean depth. We count that as a miss. Any that it didn't find in the gap (7) count as at its edge. It gave no value for 3 more, which may be the harder ones. The tests of the method as it's run here weren't blind: the calculation, and our rules for which values count, were refined after results on those cases had been seen, though nothing was fitted to them."}, "values": {"host_band_gap_eV": 1.79, "stable_charges": [0, -1], "transition_levels": [{"charges": "0/-1", "above_valence_band_eV": 1.47, "below_conduction_band_eV": 0.32}], "capture_of_a_carrier": {"check_of_the_relaxation_energy": {"method": "r²SCAN in VASP, on its own structures, corrected for each cell's size", "in_the_first_supercell_at_one_k_point_eV": 0.41, "in_128_atoms_with_four_k_points_eV": 0.63}, "doubt": "In r²SCAN a larger supercell with four k-points makes the relaxation energy 54% higher. Neither cell's value is known to be right. This capture's own is the first cell's, so it and the distance, Huang–Rhys factor, barrier and emission that go with it can't be trusted. The zero-phonon line doesn't depend on it.", "charge_before": -1, "captures": "hole", "zero_phonon_line_eV": 1.47, "relaxation_energy_eV": 0.45, "mean_phonon_energy_meV": null, "huang_rhys_factor": null, "classical_barrier_to_nonradiative_capture_eV": null, "emission_peak_if_radiative_eV": null, "emission_width_at_300_K_eV": null}}}}, "agreement": "The functionals r²SCAN, HSE06 and DD-RSH-CAM agree that this defect can turn negative (an acceptor level), and that it is stable at a charge of 0 and −1. A level counts here however deep it is, and needn't dope the crystal. Further charges may be stable in r²SCAN. The one level that can be compared is (0/−1): r²SCAN, HSE06 and DD-RSH-CAM put it 85%, 84% and 82% of the way up their gaps, and differ by 3% of the gap. These results aren't independent: they share the structures that were supplied, the hybrids otherwise start from r²SCAN's structures and spins, or from each other's, and try no other charge, and r²SCAN takes HSE06's band edges.", "formation_energy_from_the_elements_in_mid_gap": {"about": "The guest comes from its element at 0 K, and any atom that it replaces returns to its own, so no compound limits their chemical potentials. The Fermi level is in the middle of HSE06's gap, and each method has its own lowest charge there. The elements have r²SCAN's structures and magnetic orders in each method, but for weak moments and moves worth under 0.05 eV, and any change that r²SCAN found in a larger supercell is added in each. Unless it's noted otherwise, the r²SCAN and rev-vdW-DF2 values are VASP's, shifted by our DFT code's difference from it on single points in r²SCAN. The HSE06 value comes from the same code and supercells as its levels, with no dispersion forces. The rev-vdW-DF2 value comes from single points in VASP on r²SCAN's structures and spins, at each charge within 0.5 eV of the lowest in r²SCAN. HSE06's and rev-vdW-DF2's formation energies haven't been checked against measurements. HSE06's value rests on elemental V, and a hybrid is poorly suited to a metal with partly filled d bands.", "r²SCAN": {"program": "VASP, shifted towards our DFT code", "charge": 0, "energy_eV": 2.48}, "HSE06": {"program": "our DFT code", "charge": 0, "energy_eV": 2.05, "by_charge_with_fermi_level_at_valence_band_top_eV": {"0": 2.05, "−1": 3.58}}, "rev-vdW-DF2": {"program": "VASP, shifted towards our DFT code", "charge": 0, "energy_eV": 3.0}, "agreement": {"on_the_sign": "they agree", "spread_eV": 0.95, "spread_as_percent_of_the_mean_size": 38}}, "explaining_quantities": {"about": "These are for the first supercell, and the charges that came out stable, except those whose energy is only an estimate. Each functional relaxes from the last one's structure, and stops once it's predicted to gain under 8 meV more (16 in r²SCAN, after its first step), so distances may be a few hundredths of an Å off its own minimum, or still the last one's. One k-point can split bonds that should be equal, by as much as 6% for a soft centre in a narrow gap, and so a splitting of that size doesn't show a real distortion. A guest's move off its site may be false too. Orbitals are Kohn–Sham ones at the supercell's one k-point, which misses the band edges, and count from that functional's own valence-band top with no correction for the cell's charge, so they aren't transition levels. The nearest atoms needn't all be bonded.", "host_band_edges_on_r²SCAN's_structure_with_the_mean_potentials_aligned": {"r²SCAN": {"valence_band_top_eV": 0.0, "conduction_band_bottom_eV": 1.37}, "HSE06": {"valence_band_top_eV": -0.3, "conduction_band_bottom_eV": 1.52}}, "host_static_permittivity_in_r²SCAN_principal_values": [9.4, 9.4, 9.4], "r²SCAN": {"moments_and_shares": "within VASP's atomic spheres", "nearest_atoms_of_the_replaced_atom_Å": {"As": [2.07, 2.07, 2.08, 2.08]}, "by_charge": {"0": {"nearest_atoms_Å": {"As": [2.29, 2.29, 2.32, 2.32]}, "guest_off_its_site_Å": 0.13, "largest_move_of_a_host_atom_Å": 0.29, "the_cell's_moment_μB": 2, "moment_on_the_guest_μB": 1.81, "highest_filled_orbital": {"eV": -0.23, "percent_on_the_guest": 17}, "lowest_empty_orbital": {"eV": 1.62, "percent_on_the_guest": 57}}, "-1": {"nearest_atoms_Å": {"B": [2.22, 2.23, 2.23], "As": [2.37, 2.38, 2.39, 2.56, 2.57, 2.58]}, "guest_off_its_site_Å": 1.88, "largest_move_of_a_host_atom_Å": 0.13, "the_cell's_moment_μB": 3, "moment_on_the_guest_μB": 1.98, "highest_filled_orbital": {"eV": 0.5, "percent_on_the_guest": 45}, "lowest_empty_orbital": {"eV": 1.5, "percent_on_the_guest": 43}}}}, "HSE06": {"moments_and_shares": "Hirshfeld's and Voronoi's, in our DFT code", "nearest_atoms_of_the_replaced_atom_Å": {"As": [2.07, 2.07, 2.08, 2.08]}, "by_charge": {"0": {"nearest_atoms_Å": {"As": [2.29, 2.29, 2.32, 2.32]}, "guest_off_its_site_Å": 0.13, "largest_move_of_a_host_atom_Å": 0.29, "the_cell's_moment_μB": 2, "moment_on_the_guest_μB": 1.88, "highest_filled_orbital": {"eV": -0.3, "percent_on_the_guest": 11}, "lowest_empty_orbital": {"eV": 2.15, "percent_on_the_guest": 39}}, "-1": {"nearest_atoms_Å": {"B": [2.25, 2.25, 2.27], "As": [2.36, 2.36, 2.38, 2.58, 2.59, 2.59]}, "guest_off_its_site_Å": 1.84, "largest_move_of_a_host_atom_Å": 0.15, "the_cell's_moment_μB": 3, "moment_on_the_guest_μB": 2.1, "highest_filled_orbital": {"eV": 0.34, "percent_on_the_guest": 21}, "lowest_empty_orbital": {"eV": 2.15, "percent_on_the_guest": 17}}}}, "DD-RSH-CAM": {"moments_and_shares": "Hirshfeld's and Voronoi's, in our DFT code", "nearest_atoms_of_the_replaced_atom_Å": {"As": [2.07, 2.07, 2.08, 2.08]}, "by_charge": {"0": {"nearest_atoms_Å": {"As": [2.29, 2.29, 2.33, 2.33]}, "guest_off_its_site_Å": 0.14, "largest_move_of_a_host_atom_Å": 0.3, "the_cell's_moment_μB": 2, "moment_on_the_guest_μB": 1.97, "highest_filled_orbital": {"eV": -0.25, "percent_on_the_guest": 11}, "lowest_empty_orbital": {"eV": 2.21, "percent_on_the_guest": 34}}, "-1": {"nearest_atoms_Å": {"B": [2.26, 2.26, 2.27], "As": [2.37, 2.37, 2.38, 2.58, 2.59, 2.6]}, "guest_off_its_site_Å": 1.83, "largest_move_of_a_host_atom_Å": 0.17, "the_cell's_moment_μB": 3, "moment_on_the_guest_μB": 2.19, "highest_filled_orbital": {"eV": 0.25, "percent_on_the_guest": 13}, "lowest_empty_orbital": {"eV": 2.19, "percent_on_the_guest": 12}}}}}, "structure": {"host": {"relaxed_in": "r²SCAN", "relaxed_by": "our DFT code", "cell": {"a": 4.784}, "sites": [["B", "4a", 0, 0, 0], ["As", "4c", 0.25, 0.25, 0.25]], "starting_structure": "a measured one from the Crystallography Open Database"}, "defect_in_r²SCAN": {"supercell_vectors_Å": [[-7.177, 0.0, 7.177], [0.0, 7.177, 7.177], [-7.177, 7.177, 0.0]], "the_16_nearest_atoms_from_the_guest_by_charge_Å": {"0": [["As", 1.37, 1.37, 1.22], ["As", -1.37, -1.37, 1.22], ["As", 1.29, -1.29, -1.44], ["As", -1.29, 1.29, -1.44], ["B", -2.43, 0.01, 2.3], ["B", 2.43, -0.01, 2.3], ["B", -0.01, 2.43, 2.3], ["B", 0.01, -2.43, 2.3], ["B", -2.42, 2.42, -0.15], ["B", 2.42, -2.42, -0.15], ["B", -2.43, -2.43, -0.16], ["B", 2.43, 2.43, -0.16], ["B", 0.01, -2.41, -2.55], ["B", -0.01, 2.41, -2.55], ["B", -2.41, 0.0, -2.55], ["B", 2.41, 0.0, -2.55]], "-1": [["B", -1.36, -1.14, 1.34], ["B", 1.15, 1.36, 1.33], ["B", -1.33, 1.34, -1.19], ["As", -0.14, -2.37, 0.11], ["As", 2.37, 0.14, 0.11], ["As", -0.09, 0.1, -2.39], ["As", -0.1, 0.11, 2.56], ["As", -2.57, 0.11, 0.08], ["As", -0.11, 2.57, 0.07], ["As", 2.2, -2.19, -2.24], ["B", 1.07, -3.49, 1.31], ["B", 3.49, -1.07, 1.31], ["B", -1.32, -3.49, -1.1], ["B", -1.32, -1.07, -3.51], ["B", 3.5, 1.33, -1.1], ["B", 1.08, 1.32, -3.51]]}}}, "notes": {"on all the methods": ["Charges from +2 to −2 were calculated, in a supercell of 54 atoms whose images lie 10.1 Å apart. There, at one mean-value k-point, away from Γ, VASP relaxed 96 defect structures with PBEsol, and then, with r²SCAN, the best at each charge that the defect held. A relaxation stops, often at its first step in the second functional, once it is predicted to gain under 4 meV more in the first or 8 meV in the second (16 after its first step), and that gain is counted. One that runs out of steps may have up to 50 meV left. The size correction (after Kumagai and Oba) uses a static permittivity of 9.4. Of the structures in PBEsol, 60 began from random distortions, at charges of +2, +1, 0, −1 and −2. Where PBEsol left other forms near the best there, the lowest few were relaxed in r²SCAN too. That stage, with its finds carried to nearby charges, lowered the first supercell's own state by 0.21 eV at −1. Afterwards the best structure was relaxed again in r²SCAN with another net moment: 2 μB at +2 and 2 μB at −2. Such starting structures were picked by the spins that a hybrid or a second code had found in a first pass, by close d orbitals, or by the next charge's new spin. That gave a lower state, in the first supercell by 0.10 eV at −2 (from 0 to 2 μB). After all that, one more structure was supplied, since other runs of ours suggested a lower state or a further stable charge. At 0 there was one from a separate search of ours for the same defect, in r²SCAN and HSE06, whose moves of the atoms were copied from a wider supercell. That one was relaxed in r²SCAN in the first supercell and, if it was sound there, in the larger one, which decides. That lowered r²SCAN's own state by 0.49 eV at 0. No such find was supplied at other charges, whose changes in the larger supercell stay as they were.", "Only the nearest neighbours are listed, so longer bonds may be left out.", "Every value leaves out spin–orbit coupling, which in r²SCAN narrows the host's gap by 0.07 eV (5%).", "The host was relaxed with its symmetry kept. On a coarser k-mesh that both codes took, VASP's gap with the supercell's PAW files differs from our DFT code's in HSE06 by +0.004 eV (+0.2%), and in DD-RSH-CAM by +0.047 eV (+2.6%). The conduction-band bottom is set by our DFT code's gap, so depths below it from VASP's cells would change by as much against VASP's own.", "DD-RSH-CAM's share of exact exchange comes from the electronic permittivity in r²SCAN, and wasn't made self-consistent. Fitted to the screening in the random-phase approximation on r²SCAN's bands, its inverse range is 1.37 Å⁻¹.", "The search can still miss a lower structure. In 91 settled defects of a random sample, twelve further random starting structures at each charge that they held lowered the least energy at some Fermi level by over 0.1 eV in 11, in r²SCAN's first supercell. The median of those falls was 0.4 eV (17% of the gap), and the largest 1.9 eV. Counting unstable charges too, 27 of 424 states fell by over 0.1 eV. This record's values include no such further random structures.", "At a charge of −1, the stage with random starts replaced the search's earlier state, for a gain of under 0.5 eV. That earlier state didn't go on to any larger supercell or hybrid, where it could be the lower. ", "To scale any error here, 0.1 eV is 5.5% of this crystal's gap in HSE06. The tests and other runs of ours that the methods' notes cite mostly used earlier builds of the programs."], "on r²SCAN": ["At a charge of +2, HSE06's search found another spin lower, by up to 0.22 eV. That may not have been run or counted in r²SCAN, so its energy there may be too high, and a level wrong or missing.", "Aligned by the mean electrostatic potential, HSE06's valence-band top lies 0.30 eV below r²SCAN's, and its conduction-band bottom 0.15 eV above r²SCAN's, whose gap is 1.37 eV with the supercell's settings. Unless it is said below, a deep level stays put while those edges move, so its depth changes by that edge's shift.", "With r²SCAN, VASP also relaxed the states that are stable or nearly so in a larger supercell, of 128 atoms whose images lie 13.5 Å apart, and corrected them likewise. That changed their energies by +0.01 eV at +2, +0.08 eV at +1, +0.12 eV at +1 with the electron trapped, −0.22 eV at 0 and −0.01 eV at −1. In that cell they and the perfect crystal were last relaxed with four k-points in place of one, which by itself changed their energies by up to 0.08 eV, except that a state with a trapped or a widely spread carrier kept one, and takes that change from a state without it. The results include those changes, while the structures and the relaxation that follows a capture are the first cell's. Any other charge takes the change of the nearest one that was repeated without a trapped carrier. Counting from the valence-band top, the first cell alone gave (+1/0) at 0.22 eV; (0/−1) at 1.35 eV. A still larger cell might move (0/−1) and the formation energy by up to as much again, either way.", "No positive state was found to be stable in the gap (though the crossing (+1/0) lies only 0.09 eV inside the valence band).", "At a charge of 0, with two unpaired electrons and 85% of the atoms' spin on one V, it has 4 As at 2.29 to 2.32 Å, where B had 4 As at 2.07 Å. At a charge of −1, with three unpaired electrons and 84% of the atoms' spin on one V, it has 3 B at 2.23 Å and 6 As at 2.37 to 2.58 Å, where B had 4 As at 2.07 Å (of which 1 As is now 3.82 Å away), and lies 1.9 Å off the site.", "These energies put the crystal 23 meV per atom above its competing phases of other formulas, which is within the functional's error, so it is taken as level with them, which narrows the chemical potentials' range or fixes them.", "At a charge of −1 the defect can capture a hole from the valence-band top, which frees 1.57 eV. The atoms then rearrange, by 13.4 amu^½ Å in mass-weighted distance, and give 0.41 eV to phonons. An atom moves by 1.5 Å or more, even to the nearest copy of the final structure. Any error in HSE06's gap passes into these energies. One pair of parabolas doesn't describe so long a move, so the phonons' energy, the Huang–Rhys factor and the barrier can't be trusted. This isn't the light of a transition within V's own d or f shells, which wasn't calculated. In our tests of an earlier version of this method in GaN, emission peaks were 0.15 to 0.9 eV too low, or 4 to 26% of its gap. In r²SCAN a larger supercell with four k-points makes the relaxation energy 54% higher. Neither cell's value is known to be right. This capture's own is the first cell's, so it and the distance, Huang–Rhys factor, barrier and emission that go with it can't be trusted. The zero-phonon line doesn't depend on it.", "Where V has a partly filled d or f shell, its levels are less sure, since r²SCAN misplaces such a shell.", "The chemical potentials rest on energies at 0 K in r²SCAN, by our DFT code, of the elements, the host and any competing phases, each relaxed within its symmetry and searched for lower magnetic states in small cells. Those phases were picked from lists of known and predicted crystals by earlier calculations and learned potentials' estimates, so one may have been missed. Unmeasured cells that seem to be only the host with a little of the guest weren't counted."], "on HSE06": ["Our DFT code then relaxed the perfect cell and twelve of the defect's structures in HSE06, on the same lattice. The perfect cell's atoms hardly moved. The valence-band top is the perfect cell's highest level, moved by HSE06's step from its k-point to the true top, and the gap of 1.8 eV is HSE06's by our DFT code.", "At each structure's end our DFT code searched for a lower electronic state, with the net spin free. The atoms were held in that search, so it can miss a state that is lower only once they have moved. At a charge of +2 the state that counts is that search's, with two unpaired electrons, and lies 0.22 eV below the state with no net spin from which the search began, which is part of its gain on relaxing.", "Last, this hybrid relaxed the defect straight from each supplied structure. At 0 that gave the state that counts, whose gain on relaxing is from there.", "With r²SCAN, VASP also relaxed the states that are stable or nearly so in a larger supercell, of 128 atoms whose images lie 13.5 Å apart, and corrected them likewise. That changed their energies by +0.01 eV at +2, +0.08 eV at +1, −0.22 eV at 0 and −0.01 eV at −1. In that cell they and the perfect crystal were last relaxed with four k-points in place of one, which by itself changed their energies by up to 0.08 eV, except that a state with a trapped or a widely spread carrier kept one, and takes that change from a state without it. HSE06 wasn't run in that cell, and its energies at those charges are given the same changes. A still larger cell might move a level by up to as much again, either way. Any other charge takes the change of the nearest one that was repeated without a trapped carrier. Where its own electron is spread and not trapped, that state takes the change of the one without it.", "As the Fermi level rises through the gap, the defect's charge goes from 0 to −1. (0/−1) lies 1.53 eV above the valence-band top and 0.30 eV below the conduction-band bottom. No positive state was found to be stable in the gap (though the crossing (+1/0) lies only 0.32 eV inside the valence band).", "Counting from the valence-band top, the study from r²SCAN's energies, in the same gap, has (0/−1) at 1.57 eV.", "At a charge of 0, with two unpaired electrons and 90% of the atoms' spin on one V, it has 4 As at 2.29 to 2.32 Å, where B had 4 As at 2.07 Å. At a charge of −1, with three unpaired electrons and 70% of the atoms' spin on one V, it has 3 B at 2.26 Å and 6 As at 2.36 to 2.59 Å, where B had 4 As at 2.07 Å (of which 1 As is now 3.76 Å away), and lies 1.8 Å off the site.", "The defect's own relaxation in HSE06 gained 0.23 eV at +2, 0.04 eV at +1, 0.04 eV at 0, 0.02 eV at −1 and 0.01 eV at −2.", "At a charge of −1 the defect can capture a hole from the valence-band top, which frees 1.53 eV. The atoms then rearrange, by 13.1 amu^½ Å in mass-weighted distance, and give 0.50 eV to phonons. An atom moves by 1.5 Å or more, even to the nearest copy of the final structure. Any error in HSE06's gap passes into these energies. One pair of parabolas doesn't describe so long a move, so the phonons' energy, the Huang–Rhys factor and the barrier can't be trusted. This isn't the light of a transition within V's own d or f shells, which wasn't calculated. This hybrid's light, as it's calculated here, wasn't checked against measurement. In r²SCAN a larger supercell with four k-points makes the relaxation energy 54% higher. Neither cell's value is known to be right. This capture's own is the first cell's, so it and the distance, Huang–Rhys factor, barrier and emission that go with it can't be trusted. The zero-phonon line doesn't depend on it.", "Where V has a partly filled d or f shell, its levels are less sure, since its starting structures and spins come mostly from semilocal functionals, and a hybrid too can misplace such a shell."], "on DD-RSH-CAM": ["Our DFT code then relaxed the perfect cell and twelve of the defect's structures in DD-RSH-CAM, on the same lattice. The perfect cell's atoms hardly moved. The valence-band top is the perfect cell's highest level, moved by DD-RSH-CAM's step from its k-point to the true top, and the gap of 1.8 eV is DD-RSH-CAM's by our DFT code. DD-RSH-CAM's share of exact exchange falls from 100% at short range to 11% at long range, which is the inverse of the crystal's electronic permittivity, and is half way between at 0.3 Å.", "At each structure's end our DFT code searched for a lower electronic state, with the net spin free. The atoms were held in that search, so it can miss a state that is lower only once they have moved. At a charge of +2 the state that counts is that search's, with two unpaired electrons, and lies 0.54 eV below the state with no net spin from which the search began, which is part of its gain on relaxing.", "Last, this hybrid relaxed the defect straight from each supplied structure. At 0 that gave the state that counts, whose gain on relaxing is from there.", "With r²SCAN, VASP also relaxed the states that are stable or nearly so in a larger supercell, of 128 atoms whose images lie 13.5 Å apart, and corrected them likewise. That changed their energies by +0.01 eV at +2, +0.08 eV at +1, −0.22 eV at 0 and −0.01 eV at −1. In that cell they and the perfect crystal were last relaxed with four k-points in place of one, which by itself changed their energies by up to 0.08 eV, except that a state with a trapped or a widely spread carrier kept one, and takes that change from a state without it. DD-RSH-CAM wasn't run in that cell, and its energies at those charges are given the same changes. A still larger cell might move a level by up to as much again, either way. Any other charge takes the change of the nearest one that was repeated without a trapped carrier. Where its own electron is spread and not trapped, that state takes the change of the one without it.", "As the Fermi level rises through the gap, the defect's charge goes from 0 to −1. (0/−1) lies 1.47 eV above the valence-band top and 0.32 eV below the conduction-band bottom. No positive state was found to be stable in the gap (though the crossing (+1/0) lies only 0.27 eV inside the valence band).", "Counting from the valence-band top, the study from r²SCAN's energies, in HSE06's gap of 1.8 eV, has (0/−1) at 1.57 eV. That puts (0/−1) 0.26 eV below HSE06's conduction-band bottom.", "At a charge of 0, with two unpaired electrons and 92% of the atoms' spin on one V, it has 4 As at 2.29 to 2.33 Å, where B had 4 As at 2.07 Å. At a charge of −1, with three unpaired electrons and 73% of the atoms' spin on one V, it has 3 B at 2.26 Å and 6 As at 2.37 to 2.60 Å, where B had 4 As at 2.07 Å (of which 1 As is now 3.74 Å away), and lies 1.8 Å off the site.", "The defect's own relaxation in DD-RSH-CAM gained 0.56 eV at +2, 0.07 eV at +1, 0.05 eV at 0, 0.03 eV at −1 and 0.02 eV at −2.", "At a charge of −1 the defect can capture a hole from the valence-band top, which frees 1.47 eV. The atoms then rearrange, by 13.1 amu^½ Å in mass-weighted distance, and give 0.45 eV to phonons. An atom moves by 1.5 Å or more, even to the nearest copy of the final structure. Any error in DD-RSH-CAM's gap passes into these energies. One pair of parabolas doesn't describe so long a move, so the phonons' energy, the Huang–Rhys factor and the barrier can't be trusted. This isn't the light of a transition within V's own d or f shells, which wasn't calculated. This hybrid's light, as it's calculated here, wasn't checked against measurement. In r²SCAN a larger supercell with four k-points makes the relaxation energy 54% higher. Neither cell's value is known to be right. This capture's own is the first cell's, so it and the distance, Huang–Rhys factor, barrier and emission that go with it can't be trusted. The zero-phonon line doesn't depend on it.", "Where V has a partly filled d or f shell, its levels are less sure, since its starting structures and spins come mostly from semilocal functionals, and a hybrid too can misplace such a shell."]}, "run_times": ["HSE06 single point, with a search for lower states, in our DFT code, 2 runs (54 atoms): 106 to 395 s each on 8 vCPUs (AMD EPYC).", "HSE06 relaxation, with a search for lower states, in our DFT code, 13 runs (54 atoms): 50 to 1,261 s each on 8 vCPUs (AMD EPYC, Intel Xeon).", "HSE06 band edges of the host in our DFT code (2 atoms): 7 s on 16 vCPUs (AMD EPYC).", "DD-RSH-CAM single point, with a search for lower states, in our DFT code, 2 runs (54 atoms): 122 to 496 s each on 8 vCPUs (AMD EPYC).", "DD-RSH-CAM relaxation, with a search for lower states, in our DFT code, 13 runs (54 atoms): 62 to 2,215 s each on 8 vCPUs (AMD EPYC, Intel Xeon).", "DD-RSH-CAM band edges of the host in our DFT code (2 atoms): 8 s on 16 vCPUs (AMD EPYC).", "HSE06 single point of a reference in our DFT code, 2 runs (1 to 12 atoms): 14 to 17 s each on 8 vCPUs (AMD EPYC).", "r²SCAN single point, with a search for lower states, in our DFT code, 3 runs (54 atoms): 31 to 106 s each on 8 vCPUs (AMD EPYC, Intel Xeon).", "r²SCAN single point of a reference in our DFT code, 2 runs (1 to 12 atoms): 3 s each on 8 vCPUs (AMD EPYC)."]}